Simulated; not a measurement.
{"formula": "V8Mo4Cr", "space_group": "C2/m", "property": "electric field gradients and quadrupole couplings", "method": {"name": "r²SCAN", "program": "dft", "known_error": "In our tests on 74 crystals, 83 quadrupole couplings of various elements lay typically 10% from the measured ones, and within 25% four times in five, though small ones can be far off."}, "notes": ["The gradients are for atoms at rest. Vzz is the tensor's principal value of largest size. A coupling is the size of eQVzz/h, for the isotope's tabulated quadrupole moment Q (Stone, IAEA, INDC(NDS)-0833, 2021). A site's number counts its element's sites in the structure's order.", "The remaining notes are on the crystal's structure and ground state.", "r²SCAN puts the magnetic metals Cr, Fe and Co too low in energy beside many of their compounds, so one that has been made can seem unstable, most of all where that element is among its competing phases."], "caution": "Some of these results are doubtful; see the notes after them.", "values": {"sites": {"V1": {"Vzz_1e21_V_per_m2": -0.47, "asymmetry": 0.55, "Vzz_axis": "at 48° to its shortest bond (to Cr)", "isotope": "51V", "quadrupole_coupling_size_MHz": 0.591, "highest_NQR_line_MHz": 0.123}, "V2": {"Vzz_1e21_V_per_m2": 0.62, "asymmetry": 0.29, "Vzz_axis": "towards a neighbouring V", "isotope": "51V", "quadrupole_coupling_size_MHz": 0.774, "highest_NQR_line_MHz": 0.164}, "V3": {"Vzz_1e21_V_per_m2": -0.31, "asymmetry": 0.57, "Vzz_axis": "along its bonds to Cr and Mo", "isotope": "51V", "quadrupole_coupling_size_MHz": 0.387, "highest_NQR_line_MHz": 0.08}, "V4": {"Vzz_1e21_V_per_m2": 0.28, "asymmetry": 0.42, "Vzz_axis": "along a (towards a neighbouring V)", "isotope": "51V", "quadrupole_coupling_size_MHz": 0.356, "highest_NQR_line_MHz": 0.075}, "Mo1": {"Vzz_1e21_V_per_m2": 1.84, "asymmetry": 0.09, "isotope": "95Mo", "quadrupole_coupling_size_MHz": 0.979, "highest_NQR_line_MHz": 0.293}, "Mo2": {"Vzz_1e21_V_per_m2": 3.69, "asymmetry": 0.55, "isotope": "95Mo", "quadrupole_coupling_size_MHz": 1.97, "highest_NQR_line_MHz": 0.56}, "Cr": {"Vzz_1e21_V_per_m2": 0.14, "asymmetry": 0.54, "isotope": "53Cr", "quadrupole_coupling_size_MHz": 0.521, "highest_NQR_line_MHz": 0.273}}}, "structure": {"cell": {"a": 9.028, "b": 4.306, "c": 9.795, "beta": 110.02}, "sites": [["V", "4i", 0.0794, 0, 0.7767], ["V", "4i", 0.2332, 0, 0.3073], ["V", "4i", 0.3057, 0, 0.074], ["V", "4i", 0.4585, 0, 0.6201], ["Mo", "4i", 0.1509, 0, 0.5377], ["Mo", "4i", 0.3849, 0, 0.8484], ["Cr", "2a", 0, 0, 0]], "relaxed_in": "r²SCAN", "starting_structure": "a calculated one from the Alexandria database"}, "ground_state": {"method": "r²SCAN", "program": "dft", "energy_above_hull_meV_per_atom": 31, "magnetic_order": "none"}, "notes_on_the_results": {"notes": ["At V1, a coarser mesh of k-points changes the gradient by 9%.", "At V3, a coarser mesh of k-points changes the gradient by 17%.", "At V4, a coarser mesh of k-points changes the gradient by 12%.", "By Löwdin's projections, V1's d orbitals hold 3.95 electrons, and dxy + dx²−y² − (dxz + dyz)/2 − dz² is 0.00, with z along the axis of Vzz; V2's d orbitals hold 3.95 electrons, and dxy + dx²−y² − (dxz + dyz)/2 − dz² is +0.02, with z along the axis of Vzz; V3's d orbitals hold 3.97 electrons, and dxy + dx²−y² − (dxz + dyz)/2 − dz² is +0.06, with z along the axis of Vzz. These counts move charge from anions to cations, so they compare only between sites with like neighbours, and to about 0.03 electron. A positive imbalance makes Vzz more positive, but uneven p orbitals, which aren't counted, often outweigh it.", "At Mo1, Mo2 and Cr, a coarser mesh of k-points may change the gradient by up to a quarter, or by 0.04 × 10²¹ V/m² where it is small."]}, "run_times": {"this_property": ["r²SCAN single point with electric field gradients, 2 runs (13 atoms): 20 s (540 k-points) and 39 s (1,152 k-points) on 16 vCPUs (AMD EPYC).", "r²SCAN single point (13 atoms, 540 k-points): 28 s on 16 vCPUs (AMD EPYC).", "Together these used 23 vCPU-minutes."]}}